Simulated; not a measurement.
{"formula": "Sr2P6O17", "space_group": "P2_1", "property": "point defect", "of": {"defect": "Sr vacancy", "site": ["Sr", "2a", 0.19, 0, 0.3784]}, "method": {"name": "HSE06 supercell at one k-point, with the atoms held where r²SCAN left them after a search in PBEsol, and corrected for its size", "program": "VASP 6.6.1, with our DFT code for the band gap and the permittivities, and pydefect 0.10.1 for the correction", "known_error": "This sort of defect wasn't checked systematically, but donors' levels deeper than 0.1 eV were 0.3 eV from measured ones on average, and anion vacancies' 0.5 eV; it binds localised holes less deeply than our study in r²SCAN, by up to 2 eV in the widest gaps."}, "notes": ["Only the nearest neighbours are listed, so longer bonds may be left out.", "The remaining notes are on the crystal's structure and ground state.", "The gap in r²SCAN is typically 20 to 30% too narrow, by our tests."], "caution": "Some of these results are doubtful; see the notes after them.", "structure": {"cell": {"a": 7.189, "b": 13.318, "c": 7.204, "beta": 105.33}, "sites": [["Sr", "2a", 0.19, 0, 0.3784], ["Sr", "2a", 0.2155, 0.7143, 0.6716], ["P", "2a", 0.0134, 0.7799, 0.1016], ["P", "2a", 0.2425, 0.4595, 0.0228], ["P", "2a", 0.2592, 0.4911, 0.4466], ["P", "2a", 0.318, 0.2695, 0.4985], ["P", "2a", 0.3243, 0.9666, 0.8817], ["P", "2a", 0.34, 0.1811, 0.8839], ["O", "2a", 0.079, 0.8212, 0.3], ["O", "2a", 0.0946, 0.552, 0.4727], ["O", "2a", 0.1238, 0.1846, 0.8908], ["O", "2a", 0.1443, 0.5239, 0.8617], ["O", "2a", 0.1464, 0.7505, 0.9882], ["O", "2a", 0.1521, 0.3537, 0.031], ["O", "2a", 0.1693, 0.1924, 0.4134], ["O", "2a", 0.2064, 0.3754, 0.4618], ["O", "2a", 0.2269, 0.979, 0.0359], ["O", "2a", 0.2553, 0.5065, 0.2223], ["O", "2a", 0.2469, 0.9033, 0.7091], ["O", "2a", 0.3517, 0.076, 0.7856], ["O", "2a", 0.3634, 0.2614, 0.7338], ["O", "2a", 0.4564, 0.5155, 0.5623], ["O", "2a", 0.455, 0.435, 0.0198], ["O", "2a", 0.479, 0.1921, 0.0709], ["O", "2a", 0.4942, 0.7748, 0.5459]], "relaxed_in": "r²SCAN", "starting_structure": "a measured one from the Crystallography Open Database"}, "values": {"host_band_gap_eV": 7.49, "stable_charges": [0, -2], "further_charges_may_be_stable": true, "transition_levels": [{"charges": "0/-2", "above_valence_band_eV": 1.71, "below_conduction_band_eV": 5.77}]}, "ground_state": {"method": "r²SCAN", "program": "our DFT code", "energy_above_hull_meV_per_atom": 0, "magnetic_order": "none"}, "notes_on_the_results": {"notes": ["Charges from +2 to −2 were calculated, in a supercell of 100 atoms whose images lie 8.7 Å apart. There, at one mean-value k-point, away from Γ, VASP relaxed 54 defect structures with PBEsol, and then, with r²SCAN, the best at each charge that the defect held. A relaxation stops, often at its first step in the second functional, once it is predicted to gain under 4 meV more in the first or 8 meV in the second, and that gain is counted. One that runs out of steps may have up to 50 meV left. The size correction (after Kumagai and Oba) uses a static permittivity of 5.6 to 7.1 by axis. Of two sites it is on the one that is lowest at a charge of −2, by 0.45 eV in PBEsol. Its other charges were started only there, and on another site its levels may differ.", "VASP then ran HSE06 on three of the defect's structures and on the perfect cell, with the atoms held. Those are the states that were stable in r²SCAN or might become so, and the hybrid hasn't tested any other charge. The valence-band top is the perfect cell's highest level, moved by r²SCAN's step from its k-point to the true top, and the gap of 7.5 eV is HSE06's by our DFT code.", "As the Fermi level rises through the gap, the defect's charge goes from 0 to −2. (0/−2) lies 1.71 eV above the valence-band top and 5.77 eV below the conduction-band bottom. It takes more than one electron at once, but there the charge −1 lies 0.05 eV higher, so near that a negative U isn't shown. No positive state was found to be stable in the gap.", "Counting from the valence-band top, the study from r²SCAN's energies, in the same gap, has (0/−1) unsettled at 0.42 eV; (−1/−2) at 2.91 eV. That study's energy at a charge of −1 isn't plain r²SCAN's, whose self-interaction tends to spread a carrier. The trapped hole's energy is taken from its orbital, as calculated in the same structure without that carrier.", "At a charge of −2, one O atom nearby moves 1.0 Å towards the site, and then has 2 P at 1.55 to 1.61 Å, while 4 other O atoms move 0.5 to 0.8 Å. At a charge of 0, one O atom nearby moves 2.3 Å towards the site, and then has 1 P at 1.45 Å, while one other O atom moves 2.1 Å, and two O have formed a bond of 1.49 Å.", "At a charge of 0, HSE06 leaves a force of 1.2 eV/Å, net of any in the perfect cell, on an atom, so that state might gain up to some tenths of an eV by relaxing. With self-interaction taken out, the study in r²SCAN traps a hole 2.91 eV from the valence-band top, at a charge of −1. Methods can differ by half an eV or more on such a carrier, even on one structure.", "At a charge of +2 and 0 at least one starting structure didn't settle, or rearranged the whole cell, and is left out. At a charge of 0 or above, the vacancy's holes can bond the anions around it in many ways. So further starting structures brought those anions together, or moved one towards the empty site. The most promising new structures, if any, were also relaxed in r²SCAN, and count where it finds them clearly lower. A still lower one isn't ruled out.", "HSE06 often makes so wide a gap too narrow, by a few tenths of an eV or, in the widest, by over 2 eV, so levels may lie further from one edge or both than is given, and one just inside the true gap may be missed."]}, "run_times": {"this_property": ["Our DFT code, r²SCAN single point (50 atoms, 20 k-points): 15 s on 16 vCPUs (AMD EPYC).", "Our DFT code, HSE06 single point with band energies (50 atoms, 12 k-points, bands at 1 k-point): 4.1 min on 32 vCPUs (AMD EPYC).", "Our DFT code, r²SCAN single point with band energies (50 atoms, 32 k-points, bands at 4 k-points): 25 s on 16 vCPUs (AMD EPYC).", "Our DFT code, r²SCAN DFPT Γ-point phonons, permittivity and Born charges with their ground state (50 atoms, 20 k-points, further k-points of its own for the field's response): 7.2 min on 16 vCPUs (AMD EPYC).", "pydefect, finite-size charge corrections, 43 runs: 2 to 4 s each on 4 vCPUs, summing to 1.9 min.", "Its runs, timed or not, include those on the perfect crystal, and the semilocal search for the defect's structures."]}}